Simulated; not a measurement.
{"material": "amorphous SiO₂/largely crystalline HfO₂ with an oxide layer of 75% Ge and 25% B", "family": "dipole layers between amorphous silica and largely crystalline hafnia", "design": {"dopant": "Ge", "codopant": "B", "share": 25}, "added_cations_1e14_per_cm2": {"B": 1.81, "Ge": 5.44}, "method": "Learned potentials made this structure. NEP89 quenched the two films, and PET-MAD relaxed them, and then, with every mass set to 25 u, melted the middle of the stack at 5000 K, held it at 3200 K for 4.5 ps, cooled it to 1400 K in 9 ps and then to 100 K, and relaxed it. r²SCAN at 500 eV (PAW, Γ point, dipole correction) then relaxed it for up to 12 steps, towards 0.12 eV/Å. Atoms tagged 0 stayed where the potentials put them, and those tagged 2 moved as one body. The undoped stacks' and crystalline oxides' values were calculated beforehand in the DFT code, with the same PAW files. A threshold shift is the vacuum step of a blank, which is the same stack with a layer of HfO₂, less this stack's.", "check_against_measurements": "This method missed its check: for six elements, differences between mean shifts were 0.32 V off, where 0.25 was allowed and predicting no change gives 0.44. That supports a large change's direction, and not its size. The other quantities are unchecked. No measured shift was compared for B. No measured shift was compared for Ge.", "limits": "There is no silicon channel, gate metal or fixed charge, and the layer was put at the interface by hand. The potentials have no explicit long-range electrostatics. PET-MAD's energies favour large dipoles more than r²SCAN's do, so it probably exaggerates differences between layers. The slab's free faces can set its gap. The melt's height is fixed by an assumed volume for each oxide, which the added thickness mostly repeats.", "note": "This is one small glass. Its step scatters from glass to glass by 0.6 to 1.2 V, depending on the layer, so only the mean of many is a prediction. A state's shares are as the DFT code divides it among the atoms, and another division would give other shares.", "zero_of_the_shifts": "The blank only adds HfO₂ to HfO₂, which should shift nothing, yet its vacuum step lies 0.26 ± 0.05 V from that of the stack with no layer, for an unknown cause. So the zero of these shifts is unsure by about that much, and those from the blank were mostly more negative than the measured ones. This layer's mean shift is negative from the blank and positive from the stack with no layer, so the calculation doesn't show which way it moves a threshold.", "threshold_shift_of_all_cells_V": {"mean": -0.161, "standard_error": 0.087, "cells": 124, "mean_from_the_stack_with_no_layer": 0.099}, "r2SCAN": {"vacuum_step_hafnia_less_silica_eV": -1.28, "slab_gap_eV": 4.158, "highest_filled_state_shares": {"Si": 0.0, "O": 0.95, "Hf": 0.05, "Ge": 0.0, "B": 0.0}, "lowest_empty_state_shares": {"Si": 0.02, "O": 0.59, "Hf": 0.1, "Ge": 0.28, "B": 0.01}, "threshold_shift_V": 0.039, "largest_force_left_eV_per_angstrom": 0.083, "dopants": {"B": {"effective_coordination_number": 2.98, "oxygen_bond_angstrom": 1.375, "share_of_its_oxygens_on_Si": 0.0, "share_of_its_oxygens_on_Hf": 0.5}, "Ge": {"effective_coordination_number": 4.22, "oxygen_bond_angstrom": 1.772, "share_of_its_oxygens_on_Si": 0.35, "share_of_its_oxygens_on_Hf": 0.35}}, "Si_O_Si_bridges": 44, "oxygens_on_one_Si": 8, "O_O_bonds": 0}, "structure_from_the_learned_potentials": {"cell_angstrom": [10.5, 10.5, 29.0], "elements": "Si Si O O O O Si Si O Si Si Si O O Si O O O O O Si Si Si O Si Si O O Si Si O Si O O O O O Si Si O O O O O O O O O O O Si O Si O O O Si O O O Si O O O O O O O O Si Si O O O O O Hf Hf Hf O O O Hf O O O O O Hf O Hf O Hf O O O O Hf O O Hf O Hf Hf Hf O O Hf Hf O Hf O O O O O Hf O O O O O Hf Hf Hf O Hf O Hf O O O O O O Hf O O O O O Hf O Hf O Ge O O O Ge O O O Ge O B Ge O O O O B Ge O O O Ge", "tags": "11101110100010000010101010011111000100001110011001001010010111100110010111211111121212222121212112221222111211222212111221212112221111222222112111111111111111111111111", "positions_angstrom": [[2.881, 10.187, 12.785], [8.141, 1.059, 9.272], [1.706, 5.612, 9.492], [2.651, 1.291, 7.232], [5.878, 8.088, 15.049], [10.216, 10.068, 12.747], [5.919, 7.896, 11.105], [8.625, 1.405, 6.122], [8.06, 3.908, 14.051], [2.862, 2.906, 7.162], [1.826, 6.92, 8.515], [10.411, 3.842, 6.073], [5.786, 6.512, 11.898], [6.499, 3.457, 7.396], [7.624, 4.631, 7.44], [4.256, 3.054, 6.241], [7.015, 5.874, 6.616], [8.949, 10.359, 5.7], [6.164, 9.078, 12.149], [7.37, 8.236, 5.574], [8.892, 2.577, 14.412], [3.783, 0.12, 7.269], [2.734, 4.439, 9.89], [3.461, 9.398, 6.238], [9.624, 0.857, 11.989], [7.291, 8.768, 8.78], [8.755, 1.414, 7.766], [10.383, 3.032, 14.88], [0.78, 4.247, 14.266], [7.579, 4.046, 10.371], [10.248, 5.262, 13.549], [5.032, 5.11, 11.693], [2.096, 7.242, 5.369], [6.136, 8.044, 7.89], [7.091, 1.838, 5.636], [4.236, 4.716, 13.044], [9.135, 4.276, 6.985], [0.604, 6.722, 5.856], [6.324, 7.329, 6.427], [3.176, 3.6, 8.621], [2.455, 1.237, 12.749], [10.012, 8.053, 14.816], [7.698, 2.485, 9.914], [7.843, 4.937, 9.003], [9.776, 2.42, 5.49], [7.248, 7.937, 10.157], [1.877, 8.234, 9.457], [1.421, 3.504, 6.656], [3.222, 7.095, 7.692], [0.217, 1.995, 11.659], [3.409, 7.758, 6.214], [8.639, 8.682, 7.821], [8.681, 5.096, 13.086], [4.869, 7.239, 5.705], [4.546, 8.068, 10.265], [10.0, 7.893, 5.591], [8.78, 8.806, 6.173], [2.859, 9.754, 11.245], [7.026, 10.352, 9.028], [8.606, 4.608, 11.524], [1.691, 2.466, 12.071], [6.136, 4.066, 11.135], [2.288, 3.194, 10.795], [5.224, 0.85, 7.045], [3.758, 9.966, 8.73], [1.736, 3.63, 13.157], [3.957, 5.252, 10.52], [0.204, 5.249, 5.236], [0.657, 6.54, 7.474], [3.267, 8.988, 9.903], [5.748, 2.313, 6.524], [9.027, 0.45, 10.528], [0.96, 4.304, 18.128], [6.068, 2.616, 16.45], [7.886, 2.486, 23.759], [8.684, 1.593, 13.128], [7.441, 5.89, 18.372], [4.745, 4.244, 19.672], [4.568, 0.604, 19.669], [5.867, 0.478, 17.912], [5.921, 0.317, 15.203], [2.637, 5.991, 23.752], [0.039, 7.891, 19.446], [10.328, 2.489, 23.702], [8.398, 1.698, 15.723], [7.888, 5.985, 23.754], [2.63, 9.49, 23.756], [10.282, 7.742, 21.745], [9.033, 7.738, 23.332], [7.963, 6.465, 13.479], [6.446, 9.486, 22.231], [3.794, 9.537, 16.247], [9.034, 0.735, 23.334], [6.09, 2.441, 19.934], [7.559, 4.233, 21.942], [3.542, 6.914, 14.79], [8.544, 3.896, 18.587], [3.78, 0.737, 23.332], [5.032, 0.736, 21.747], [7.561, 0.734, 21.946], [2.178, 2.574, 18.459], [5.033, 7.735, 21.745], [3.78, 7.739, 23.329], [3.783, 4.238, 23.333], [10.236, 0.503, 19.525], [6.165, 9.623, 20.145], [1.051, 6.021, 20.084], [1.197, 5.991, 22.226], [8.117, 7.592, 15.088], [6.2, 5.949, 20.144], [6.446, 5.985, 22.23], [7.56, 7.737, 21.944], [5.032, 4.236, 21.749], [10.284, 0.737, 21.746], [3.736, 9.329, 19.582], [10.329, 5.99, 23.699], [2.327, 5.913, 18.308], [8.394, 1.048, 18.732], [3.472, 2.445, 20.023], [2.31, 7.741, 21.937], [2.312, 0.74, 21.94], [1.03, 9.55, 20.147], [6.446, 2.483, 22.232], [7.083, 2.554, 18.167], [1.194, 9.49, 22.226], [0.661, 2.459, 19.989], [7.483, 9.627, 18.61], [10.324, 9.49, 23.701], [1.197, 2.489, 22.228], [2.635, 2.49, 23.757], [1.118, 7.361, 17.884], [8.965, 9.233, 19.827], [9.135, 6.289, 19.384], [6.089, 4.4, 18.193], [5.071, 9.486, 23.699], [9.034, 4.234, 23.329], [5.077, 2.486, 23.705], [5.079, 5.99, 23.705], [7.882, 9.486, 23.764], [2.311, 4.239, 21.942], [3.664, 6.055, 19.828], [10.167, 4.456, 19.621], [10.283, 4.235, 21.743], [4.886, 7.73, 19.602], [4.298, 10.152, 13.507], [3.58, 5.173, 14.602], [3.473, 1.078, 17.92], [1.99, 9.21, 13.725], [3.962, 2.098, 15.631], [4.317, 7.891, 16.012], [4.746, 4.396, 15.624], [6.561, 7.795, 18.365], [4.074, 7.079, 17.55], [5.846, 9.458, 13.815], [8.012, 6.321, 16.534], [0.366, 0.071, 16.981], [0.364, 9.428, 14.261], [10.331, 9.651, 17.825], [7.719, 9.605, 14.042], [0.732, 1.217, 17.72], [1.92, 4.892, 15.244], [4.919, 3.068, 15.886], [7.658, 0.15, 15.474], [7.956, 9.377, 16.603], [3.433, 4.118, 18.075], [0.403, 0.086, 15.611], [4.548, 0.627, 16.514]]}, "structure_after_r2SCAN": {"cell_angstrom": [10.5, 10.5, 29.0], "elements": "Si Si O O O O Si Si O Si Si Si O O Si O O O O O Si Si Si O Si Si O O Si Si O Si O O O O O Si Si O O O O O O O O O O O Si O Si O O O Si O O O Si O O O O O O O O Si Si O O O O O Hf Hf Hf O O O Hf O O O O O Hf O Hf O Hf O O O O Hf O O Hf O Hf Hf Hf O O Hf Hf O Hf O O O O O Hf O O O O O Hf Hf Hf O Hf O Hf O O O O O O Hf O O O O O Hf O Hf O Ge O O O Ge O O O Ge O B Ge O O O O B Ge O O O Ge", "tags": "11101110100010000010101010011111000100001110011001001010010111100110010111211111121212222121212112221222111211222212111221212112221111222222112111111111111111111111111", "positions_angstrom": [[2.904, 10.368, 12.752], [8.139, 1.073, 9.27], [1.771, 5.616, 9.515], [2.651, 1.291, 7.232], [5.918, 8.328, 14.974], [10.326, 10.204, 12.702], [5.922, 7.966, 11.126], [8.625, 1.405, 6.122], [8.118, 4.056, 13.977], [2.862, 2.906, 7.162], [1.826, 6.92, 8.515], [10.411, 3.842, 6.073], [5.795, 6.586, 11.93], [6.499, 3.457, 7.396], [7.624, 4.631, 7.44], [4.256, 3.054, 6.241], [7.015, 5.874, 6.616], [8.949, 10.359, 5.7], [6.274, 9.152, 12.122], [7.37, 8.236, 5.574], [9.03, 2.766, 14.299], [3.783, 0.12, 7.269], [2.876, 4.495, 9.88], [3.461, 9.398, 6.238], [9.81, 0.96, 11.838], [7.291, 8.768, 8.78], [8.755, 1.414, 7.766], [10.45, 3.296, 14.882], [0.791, 4.468, 14.136], [7.622, 4.08, 10.388], [10.238, 5.548, 13.563], [5.075, 5.188, 11.633], [2.096, 7.242, 5.369], [6.136, 8.044, 7.89], [7.091, 1.838, 5.636], [4.139, 4.83, 12.911], [9.135, 4.276, 6.985], [0.604, 6.722, 5.856], [6.324, 7.329, 6.427], [3.176, 3.6, 8.621], [2.436, 1.413, 12.874], [10.048, 8.287, 14.798], [7.728, 2.508, 9.936], [7.843, 4.937, 9.003], [9.776, 2.42, 5.49], [7.226, 7.933, 10.148], [1.877, 8.238, 9.471], [1.421, 3.504, 6.656], [3.222, 7.095, 7.692], [0.484, 1.907, 11.255], [3.409, 7.758, 6.214], [8.639, 8.682, 7.821], [8.702, 5.282, 13.041], [4.869, 7.239, 5.705], [4.495, 8.184, 10.394], [10.0, 7.893, 5.591], [8.78, 8.806, 6.173], [2.762, 9.963, 11.198], [7.026, 10.352, 9.028], [8.656, 4.737, 11.491], [1.775, 2.555, 11.962], [6.197, 4.112, 11.189], [2.708, 3.257, 10.892], [5.224, 0.85, 7.045], [3.758, 9.966, 8.73], [1.416, 3.817, 12.845], [4.14, 5.361, 10.342], [0.204, 5.249, 5.236], [0.657, 6.54, 7.474], [3.219, 9.067, 9.941], [5.748, 2.313, 6.524], [9.06, 0.462, 10.484], [1.011, 4.617, 18.042], [6.32, 2.97, 16.304], [7.929, 2.805, 23.679], [9.007, 1.884, 12.937], [7.493, 6.193, 18.309], [4.793, 4.552, 19.595], [4.616, 0.916, 19.593], [5.918, 0.806, 17.812], [5.965, 0.555, 15.118], [2.679, 6.309, 23.673], [0.098, 8.214, 19.338], [10.37, 2.808, 23.622], [8.546, 1.84, 15.56], [7.931, 6.303, 23.674], [2.672, 9.808, 23.677], [10.324, 8.06, 21.665], [9.075, 8.056, 23.252], [7.959, 6.646, 13.422], [6.488, 9.804, 22.152], [3.838, 9.807, 16.139], [9.076, 1.054, 23.254], [6.137, 2.742, 19.862], [7.602, 4.551, 21.862], [3.585, 7.125, 14.717], [8.596, 4.212, 18.548], [3.822, 1.056, 23.252], [5.075, 1.055, 21.667], [7.604, 1.052, 21.866], [2.233, 2.878, 18.371], [5.075, 8.054, 21.665], [3.823, 8.057, 23.249], [3.825, 4.557, 23.254], [10.285, 0.819, 19.448], [6.215, 9.954, 20.06], [1.112, 6.338, 20.002], [1.239, 6.309, 22.146], [8.153, 7.813, 14.993], [6.25, 6.258, 20.068], [6.489, 6.303, 22.151], [7.603, 8.056, 21.864], [5.075, 4.555, 21.669], [10.326, 1.056, 21.666], [3.793, 9.639, 19.513], [10.372, 6.308, 23.619], [2.381, 6.215, 18.239], [8.448, 1.353, 18.663], [3.515, 2.755, 19.936], [2.353, 8.06, 21.858], [2.354, 1.059, 21.861], [1.076, 9.866, 20.068], [6.488, 2.802, 22.152], [7.157, 2.868, 18.102], [1.236, 9.809, 22.147], [0.716, 2.778, 19.909], [7.535, 9.928, 18.538], [10.367, 9.809, 23.622], [1.239, 2.808, 22.149], [2.678, 2.808, 23.678], [1.189, 7.66, 17.785], [9.014, 9.54, 19.745], [9.207, 6.61, 19.276], [6.136, 4.696, 18.128], [5.114, 9.804, 23.62], [9.076, 4.553, 23.25], [5.12, 2.804, 23.626], [5.121, 6.308, 23.625], [7.924, 9.805, 23.685], [2.354, 4.558, 21.862], [3.721, 6.364, 19.755], [10.23, 4.778, 19.538], [10.325, 4.554, 21.664], [4.935, 8.037, 19.529], [4.387, 10.376, 13.323], [3.677, 5.39, 14.495], [3.509, 1.355, 17.834], [2.092, 9.357, 13.73], [4.151, 2.409, 15.592], [4.354, 8.151, 15.912], [4.915, 4.694, 15.489], [6.611, 8.095, 18.306], [4.129, 7.372, 17.467], [5.91, 9.687, 13.728], [8.045, 6.585, 16.462], [0.446, 0.348, 16.91], [0.457, 9.623, 14.242], [10.382, 9.94, 17.755], [7.772, 9.851, 13.957], [0.798, 1.503, 17.641], [2.032, 5.003, 15.032], [5.133, 3.368, 15.781], [7.694, 0.366, 15.4], [7.986, 9.612, 16.542], [3.491, 4.423, 17.988], [0.541, 0.327, 15.545], [4.603, 0.884, 16.441]]}, "run_times": ["melt and quench of 2 cells with the learned potential PET-MAD, 64 runs (167 atoms): 2,628 to 5,734 s each on 4 vCPUs (AMD EPYC, Intel Xeon).", "r²SCAN relaxation, 127 runs (167 atoms): 89 to 947 s each on 16 vCPUs (AMD EPYC, Intel Xeon).", "HSE06 single point, 4 runs (167 atoms): 550 to 1,149 s each on 16 vCPUs (AMD EPYC, Intel Xeon)."]}